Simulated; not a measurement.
{"formula": "Bi4Si3O12", "space_group": "I-43d", "property": "relaxed structure and ground state", "method": {"name": "PBE0", "program": "dft", "in_general": "The crystal is relaxed with density functional theory in a plane-wave PAW code, using PBE0, a hybrid functional with a quarter of exact exchange, with spin. DFT starts from a learned potential's guess (PET-MAD or PET-OMat) where that lies near the starting structure, and from the starting structure too where the guess goes far. A few collinear magnetic orders are tried wherever a moment survives, and the relaxation keeps the starting symmetry unless such an order lowers it. All this is at 0 K, for perfectly ordered crystals, without zero-point energy, spin–orbit coupling, a Hubbard U or long-range dispersion forces. Here r²SCAN relaxes each crystal first and searches its magnetic orders. PBE0 then relaxes it again on a coarser k-mesh, and its energy is corrected to the usual mesh by the change that r²SCAN shows between the two. In HSE06, where we tested it, that leaves an error of about 2 meV per atom in an insulator, and up to 20 in a metal. Where both functionals give a crystal no moments and a gap of over 0.15 eV, and r²SCAN shows that the coarser mesh displaces its structure, that is corrected in the same way.", "caveats": ["Spin–orbit coupling, which is left out, may narrow this gap. In our tests on 266 insulators with bismuth, pooled over methods from PBE and r²SCAN to hybrids and G₀W₀, it took 0.45 eV off the gap in the median, and up to 1.7."]}, "structure": {"cell": {"a": 10.352}, "sites": [["Bi", "16c", 0.0868, 0.0868, 0.0868], ["Si", "12a", 0.375, 0, 0.25], ["O", "48e", 0.0381, 0.1169, 0.69]], "relaxed_in": "PBE0", "starting_structure": "a measured one from the Crystallography Open Database", "before_relaxation": {"space_group": "I-43d", "cell": {"a": 10.287}, "sites": [["Bi", "16c", 0.0849, 0.0849, 0.0849], ["Si", "12a", 0.375, 0, 0.25], ["O", "48e", 0.0389, 0.119, 0.691]]}}, "values": {"volume_Å3_per_atom": 14.6, "density_g_per_cm3": 6.66, "formation_energy_eV_per_atom": -2.054, "band_gap_eV": 6.11, "least_direct_gap_eV": 6.19, "magnetic_order": "none"}, "measured": ["Measured at an unlisted temperature: a = 10.287 Å (Zeitschrift für Kristallographie 212, 48, 1997; COD 9011510). The relaxed volume is 1.9% larger. In the measured cell, the relaxed fractional coordinates put every atom within 0.04 Å of its measured place."], "notes_on_the_results": {"notes": ["Relaxed Bi₄Si₃O₁₂: space group I-43d, 38 atoms in the primitive cell, 14.60 Å³ per atom, 6.66 g/cm³", "Neighbours: Bi has 6 O (3 at 2.16 and 3 at 2.63 Å) [BiO₃ trigonal pyramid]. Si has 4 O at 1.63 Å [SiO₄ tetrahedron]. O has 1 Si at 1.63 Å and 2 Bi at 2.16 and 2.63 Å. The shortest Bi–Si distance is 3.54 Å and Bi–Bi 3.83 Å.", "Formation energy: −2.054 eV per atom, from rhombohedral Bi (space group R-3m), Si (space group Fd-3m) and O₂ molecules.", "Magnetism: no moments.", "r²SCAN had relaxed the crystal to 14.43 Å³ per atom.", "Band gap (PBE0): 6.11 eV, indirect, from H to a point near k = (0.53, 0, 0). At their nearest, the two edges' k-points lie 0.28 Å⁻¹ apart. The least direct gap is 6.19 eV, at a point near k = (0.8, 0, 0). Spin–orbit coupling, which is left out, may narrow this gap. In our tests on 266 insulators with bismuth, pooled over methods from PBE and r²SCAN to hybrids and G₀W₀, it took 0.45 eV off the gap in the median, and up to 1.7. On this structure r²SCAN's gap is 4.61 eV, and its least direct gap is 4.69 eV. Here k is in the reciprocal axes of the conventional cell."]}, "run_times": {"this_calculation": ["The learned potential PET-MAD, first guess at the structure, which DFT may not use (38 atoms): 10 s on 4 vCPUs (AMD EPYC).", "r²SCAN single point, 2 runs (38 atoms): 8 s (2×2×2 k-mesh) and 58 s (3×3×3 k-mesh, spin-polarised) on 4 vCPUs.", "r²SCAN single point, 2 runs (38 atoms, 5×5×5 k-mesh): 24 to 25 s each on 16 vCPUs (Intel Xeon).", "r²SCAN relaxation (38 atoms, 3×3×3 k-mesh, 6 steps): 14 s on 16 vCPUs (AMD EPYC).", "PBE0 relaxation (38 atoms, 2×2×2 k-mesh, 5 steps): 61 s on 16 vCPUs (Intel Xeon).", "r²SCAN single point with band energies, 3 runs (38 atoms, 3×3×3 k-mesh): from 9 s (bands at 12 k-points) to 39 s (bands at 23 k-points) on 16 vCPUs, summing to 65 s.", "PBE0 single point with band energies (38 atoms, 3×3×3 k-mesh, bands at 3 k-points): 1.8 min on 16 vCPUs (AMD EPYC).", "Together these used 85 vCPU-minutes."]}}